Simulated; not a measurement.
{"formula": "Rb2PrGdO4", "space_group": "P-3m1", "property": "effective masses", "method": {"name": "r²SCAN without spin–orbit coupling or phonons, as the bare bands' conductivity masses, averaged over each edge's carriers at 300 K", "program": "Our DFT code and BoltzTraP2 26.3.1", "known_error": "We have no test on magnets or on bands as narrow as its holes', whose masses depend strongly on the functional, and whose real carriers often hop as small polarons."}, "notes": ["A carrier's mass is the harmonic mean over directions.", "The distance to the next band is the least at one k-point, among the states within 0.1 eV of the edge.", "The masses are averaged over magnetic domains.", "Spin–orbit coupling on its heavy atoms can change the masses markedly.", "Real 4f levels, which are left out, can lie within the gap, and then take the place of a band edge.", "The moments are held in their order, which a real crystal may have lost at 300 K. Another order, even of nearly the same energy, can halve or double a heavy mass.", "Values are capped at 50 mₑ. A heavier mass is only rough, and the interpolation's noise can make it far too light.", "The remaining notes are on the crystal's structure and ground state.", "Pr is calculated as trivalent, with its 4f electrons held in the core, so their moment and levels are left out. Its PAW file is pslibrary's, regenerated with an added f projector that was set by agreement with VASP.", "Pr's filled 4f level can really lie above the anions' bands, and narrow the gap greatly.", "The gap in r²SCAN is usually too narrow, unless a real 4f level lies inside it.", "r²SCAN can choose the wrong magnetic order, or give one to a crystal that really has none."], "values": {"electron_mass_mₑ": 0.82, "electron_masses_by_direction_mₑ": {"in the ab plane": 0.69, "along c": 1.3}, "electron_density_of_states_mass_mₑ": 1.7, "effective_density_of_conduction_states_at_300_K_per_cm3": 5.6e+19, "distance_to_the_next_conduction_band_of_its_spin_eV": 0.02, "hole_mass_mₑ": 7.0, "hole_masses_by_direction_mₑ": {"in the ab plane": 4.7, "along c": "over 50"}, "hole_density_of_states_mass_mₑ": 8.2, "effective_density_of_valence_states_at_300_K_per_cm3": 5.9e+20, "distance_to_the_next_valence_band_of_its_spin_eV": 0.01}, "structure": {"cell": {"a": 3.61, "c": 13.104}, "sites": [["Rb", "2d", "1/3", "2/3", 0.2536], ["Pr", "1a", 0, 0, 0], ["Gd", "1b", 0, 0, 0.5], ["O", "2d", "1/3", "2/3", 0.5868], ["O", "2d", "1/3", "2/3", 0.9054]], "relaxed_in": "r²SCAN", "starting_structure": "a calculated one from the Open Quantum Materials Database"}, "ground_state": {"method": "r²SCAN", "program": "our DFT code", "energy_above_hull_meV_per_atom": 9, "magnetic_order_without_the_4f_moments_of_Pr": "antiferromagnetic"}, "notes_on_the_results": {"notes": ["Holes: 4.71 mₑ in the ab plane and 850 along c, with a harmonic mean of 7.04. Their density-of-states mass, with all bands and valleys, is 8.21 mₑ. At the edge's own wavevector, the next band of its spin lies 0.16 eV lower. Among the states within 0.1 eV of the edge, that vertical distance falls to about 0.01 eV.", "The magnetic cell is twice as large as the crystal's primitive cell. That folds the bands, so the next band can be the same one, brought from another wavevector."]}, "run_times": {"this_property": ["Our DFT code, r²SCAN single point with band energies, 7 runs (16 atoms, 144 k-points, spin-polarised): from 17 s (bands at 1 k-point) to 89 s (bands at 320 k-points) on 16 vCPUs, summing to 4.9 min.", "BoltzTraP2, band interpolation and Boltzmann transport (16 atoms, 20 bands, 637 irreducible k-points): 33 s on 4 vCPUs (Intel Xeon).", "Together these used 80 vCPU-minutes."]}}